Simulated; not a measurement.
{"formula": "ZnSiN2", "space_group": "Pna2_1", "property": "self-trapping of a carrier as a small polaron", "of": {"carrier": "electron"}, "method": {"name": "r²SCAN supercell at one k-point, searched from several distortions in PBEsol, with the carrier's self-interaction avoided by taking its energy from an orbital of the distorted, neutral cell and its forces from a run with a twentieth of it", "program": "VASP 6.6.1, with our DFT code for the permittivities", "known_error": "In 34 cases in oxides and halides, of which only three were free holes, it agreed with measurement on whether a carrier traps itself."}, "notes": ["A starting distortion around a single atom was calculated for Zn and Si, and for no other element.", "The remaining notes are on the crystal's structure and ground state.", "The gap in r²SCAN is typically 20 to 30% too narrow, by our tests."], "values": {"trapping_energy_eV": 0.0}, "structure": {"cell": {"a": 5.235, "b": 6.254, "c": 5.022}, "sites": [["Zn", "4a", 0.0836, 0.1245, 0], ["Si", "4a", 0.0727, 0.6251, 0.001], ["N", "4a", 0.0555, 0.5988, 0.3469], ["N", "4a", 0.1077, 0.1519, 0.4055]], "relaxed_in": "r²SCAN", "starting_structure": "a calculated one from the Materials Project"}, "ground_state": {"method": "r²SCAN", "program": "our DFT code", "energy_above_hull_meV_per_atom": 0, "magnetic_order": "none"}, "notes_on_the_results": {"notes": ["The supercell has 64 atoms, and its images lie 9.6 Å apart. In that cell, at one mean-value k-point, away from Γ, VASP relaxed three starting distortions with PBEsol, in which none bound the electron, and then the likeliest of them with r²SCAN. In r²SCAN, at that k-point, the undistorted cell's lowest empty orbital is 65% on N, 28% on Zn and 6% on Si, counting only what lies within spheres about the atoms, which would miss much of it if it is s-like.", "No self-trapped electron was found. From the likeliest starting structure it spread too far to count as localised in both functionals, even when the forces that it exerts on the atoms were artificially increased. So the trapping energy is given as 0. A large polaron, wider than the cell, isn't ruled out."]}, "run_times": {"this_property": ["Our DFT code, r²SCAN single point (16 atoms, 72 k-points): 8 s on 4 vCPUs (Intel Xeon 6975P-C).", "Our DFT code, r²SCAN DFPT Γ-point phonons, permittivity and Born charges with their ground state (16 atoms, 72 k-points, further k-points of its own for the field's response): 4 s on one H100 GPU."]}}